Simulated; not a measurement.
{"formula": "MgSiN2", "space_group": "Pna2_1", "property": "large polarons", "method": {"name": "r²SCAN, by Fröhlich's model and Feynman's solution of it, from the band masses, the Born charges and the vibrations at Γ", "program": "dft", "known_error": "In our tests on six simple semiconductors and halides, the electrons' coupling lay within 20% of the value that follows from measurements in five (listed by Devreese, arXiv:cond-mat/0004497) and was half of it in CuCl (whose measured phonon we took from memory), and holes, edges of d or f bands and compounds of Pb, Bi or Po weren't tested."}, "notes": ["Masses are in electron masses, at the polar phonons' energy from each band edge, and α is the Fröhlich coupling. The model leaves out short-range forces, which can trap a carrier whatever its α.", "Here k is in the reciprocal vectors of the cell that is given.", "The remaining notes are on the crystal's structure and ground state.", "The gap in r²SCAN is typically 20 to 30% too narrow, by our tests."], "caution": "The crystal's structure or ground state is in some doubt; see the notes after the results.", "values": {"electron_frohlich_coupling": 0.875, "electron_polaron_binding_meV": 92, "electron_polaron_mass_m_e": 0.43, "hole_frohlich_coupling": 1.92, "hole_polaron_binding_meV": 206, "hole_polaron_mass_m_e": 2.5, "mean_longitudinal_polar_phonon_meV": 104}, "structure": {"cell": {"a": 5.271, "b": 6.454, "c": 4.985}, "sites": [["Mg", "4a", 0.0846, 0.1228, 0], ["Si", "4a", 0.0701, 0.6255, 0.0124], ["N", "4a", 0.0484, 0.5953, 0.3594], ["N", "4a", 0.1094, 0.1557, 0.423]], "relaxed_in": "r²SCAN", "starting_structure": "a calculated one from the Materials Project"}, "ground_state": {"method": "r²SCAN", "program": "dft", "energy_above_hull_meV_per_atom": 0, "magnetic_order": "none"}, "notes_on_the_results": {"notes": ["ε∞ is 4.08 and ε₀ is 8.32, and 1/ε∞ − 1/ε₀, as a mean over directions, is 0.125. The longitudinal polar modes that screen most lie between 66 and 128 meV.", "Electrons, at Γ: the conductivity mass is 0.37, and α uses ⟨√m⟩² = 0.37. Summed over the polar modes, α is 0.87, and with a mean phonon of 104 meV the length √(ħ/2mω) is 10.0 Å. The polaron is bound by 92.3 meV, and its mass is 0.43.", "Holes, at the zone-boundary point k = (0, 0.5, 0.5): the conductivity mass is 1.7, and α uses ⟨√m⟩² = 1.8, over 2 bands. Summed over the polar modes, α is 1.92, and with a mean phonon of 105 meV the length √(ħ/2mω) is 4.5 Å. That is only a few atomic spacings, so the model's values are rough. The polaron is bound by 206 meV, and its mass is 2.5. With the band's anisotropy, the coupling is taken to add to the polaron's mass as α = 2.12 would in a round band. The bands' mixing, which is left out, would make the polaron heavier. By direction and band, the masses run from about 0.75 to 4.9 or more, so one mass stands for them only roughly.", "The remaining notes are on the crystal's structure and ground state.", "Learned potentials relaxed some other structures of this formula and put them higher, and DFT didn't calculate them, so one may still be lower."]}, "run_times": {"this_property": ["r²SCAN DFPT Γ-point phonons, permittivity and Born charges with their ground state (16 atoms, 72 k-points, 288-point k-mesh for the field's response in a reduced basis): 4.5 min on 16 vCPUs (AMD EPYC).", "r²SCAN single point with band energies, 2 runs (16 atoms, 72 k-points, bands at 56 k-points): 25 to 30 s each on 4 vCPUs (AMD EPYC).", "Together these used 75 vCPU-minutes."]}}